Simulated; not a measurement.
{"molecule": "OMCTS", "what": "The cross section and rate for the ionisation of octamethylcyclotetrasiloxane by electrons, with its polarisability, in the gas", "formula": "C8H24O4Si4", "smiles": "C[Si]1(C)O[Si](C)(C)O[Si](C)(C)O[Si](C)(C)O1", "about": "Each species is calculated as one molecule in vacuum, in its lowest form found. Molecules are chosen to fill series, and some have never been made.", "series": ["The ions of siloxanes, in the gas"], "method": {"structure": "The lowest form found of the neutral, a singlet, from starts that the learned potential OrbMol-v2 proposed. It was relaxed in ωB97X-D3(BJ), in PySCF.", "cross_section": "The binary-encounter-Bethe (BEB) model of Kim and Rudd (Phys. Rev. A 50, 3954), a formula with no fitted constant, on the binding and kinetic energies of Hartree–Fock orbitals from PySCF 2.15.1. Those are in def2-TZVP. The level with the largest share (94%) of the orbital that ωB97X-D3(BJ)'s ion lacks is moved to ωB97M-V's vertical ionisation energy, as is any that lies above that, and the others keep Hartree–Fock's energies, which are often too deep. The rates depend strongly on those levels, so they're rougher than the peak. It's the total over all the ions that a collision gives, but leaves out excitation followed by autoionisation. Orbitals of like energies are listed together. Atoms beyond Ne have that basis uncontracted, and SBKJC core potentials, after Huo and Kim (Chem. Phys. Lett. 319, 576). Ionisation from those cores is left out.", "on_G₀W₀'s_levels": "The same sum, on ωB97X-D3(BJ)'s orbitals in that basis, with their binding energies from PySCF's G₀W₀ (density-fitted, by analytic continuation), and with no level moved. Each estimates a band of the photoelectron spectrum, without spin–orbit coupling, though beyond about 20 eV a real band often breaks up into satellites. Levels that DFT puts deeper than 40 eV only keep DFT's energies, and are marked so. A level's make-up is Löwdin's, in the free atoms' orbitals.", "dipole_and_polarisability": "ωB97M-V without its VV10 term, in PySCF, with all electrons in x2c-TZVPPall and diffuse functions. The polarisability is the electronic part alone, from the dipole in small static fields."}, "checks_against_measurements": ["On 13 measured peak cross sections of main-group molecules (etchants, CO2 and halides of Si, Ga, Ge and Sn), BEB on Hartree–Fock's levels is off by a mean of 1.54 Å² (20.6%), and it misses the limits that were set beforehand (20% in values, 50% in their differences, and 85% of those with the right sign). Its mean signed error is -9.8%, and its largest is 3.71 Å². Its differences between related molecules are 38% off, and 10 of the 11 that are clearly not zero have the right sign. On those 13, BEB on G₀W₀'s levels is off by 22.7%, and misses the limits too. On 7 more (alcohols, oxides of nitrogen and C2H2), which are too few to judge, the two are off by 12.5% and 20.6%, or 16.1% and 19.5% with a rough value for SiMe4.", "The rates, and the cross sections away from the peak, aren't checked.", "On 240 measured photoelectron bands up to 20 eV, of 50 small closed-shell molecules with no metal (matched in order), G₀W₀ is off by a mean of 0.24 eV (1.6%) and at most 1.0 eV, which passes the limit of 3% that was set beforehand. On 58 measured first bands of closed shells, many with heavy atoms, G₀W₀ is off by a mean of 0.15 eV (1.3%) and at most 0.5 eV, which passes the limit of 3% that was set beforehand. Radicals' aren't checked.", "On 16 measured polarisabilities (of hydrides, halides, three metallocenes and OsO4), ωB97M-V is off by a mean of 0.31 Å³ (3.6%), which passes the limit of 6% that was set beforehand, as do its trends. Its mean signed error is -2.2%, and its largest is 0.93 Å³. Its differences between related molecules are 11% off, and 23 of the 23 that are clearly not zero have the right sign."], "vertical_ionisation_energy_eV": {"ωB97M-V": 9.9, "PBE0-D3(BJ)": 9.16, "r²SCAN-D4": 8.69, "B2GP-PLYP-D3(BJ)": 9.85}, "Hartree–Fock_orbitals_[binding_eV,kinetic_eV,electrons]": [[11.3, 38.0, 6, "moved to the ionisation energy"], [11.8, 30.5, 2], [13.1, 36.2, 2], [13.1, 59.9, 2], [13.4, 39.4, 4], [13.4, 49.5, 2], [14.1, 39.8, 4], [14.3, 31.8, 2], [14.4, 35.4, 4], [14.7, 28.0, 12], [15.0, 29.5, 6], [15.1, 26.8, 2], [15.3, 24.0, 2], [15.3, 29.6, 4], [15.8, 30.9, 2], [15.8, 36.7, 4], [16.6, 37.6, 2], [16.8, 45.7, 2], [18.0, 49.5, 2], [19.7, 42.8, 4], [20.6, 39.2, 2], [25.1, 33.0, 8], [25.9, 30.9, 8], [35.8, 72.2, 6], [36.7, 65.5, 2], [304.7, 435.9, 16], [558.8, 794.3, 8]], "BEB_cross_section_Å²": {"10 eV": 0.0349, "12 eV": 0.799, "15 eV": 2.9, "20 eV": 11.4, "30 eV": 24.3, "50 eV": 35.5, "70 eV": 38.2, "100 eV": 37.7, "200 eV": 30.3, "500 eV": 17.9, "1000 eV": 10.9}, "its_peak": {"eV": 78, "Å²": 38.4}, "BEB_rate_coefficient_for_Maxwellian_electrons_m³_per_s": {"kT = 2 eV": {"value": 5.4e-16, "with_the_methods'_highest_and_lowest_ionisation_energies": [5.4e-16, 9.6e-16]}, "kT = 3 eV": {"value": 5.2e-15, "with_the_methods'_highest_and_lowest_ionisation_energies": [5.2e-15, 7.1e-15]}, "kT = 5 eV": {"value": 4e-14, "with_the_methods'_highest_and_lowest_ionisation_energies": [4e-14, 4.7e-14]}, "kT = 10 eV": {"value": 2.4e-13, "with_the_methods'_highest_and_lowest_ionisation_energies": [2.4e-13, 2.5e-13]}}, "on_G₀W₀'s_levels": {"G₀W₀_levels_[binding_eV,kinetic_eV,electrons,make-up]": [[10.3, 42.7, 6, "54% C 2p, 29% O 2p"], [11.0, 32.1, 2, "66% C 2p"], [11.3, 62.8, 2, "92% O 2p"], [11.8, 54.9, 2, "78% O 2p"], [12.0, 37.8, 2, "52% C 2p, 22% O 2p"], [12.1, 47.5, 4, "52% O 2p, 31% C 2p"], [12.8, 42.1, 4, "43% O 2p, 31% C 2p"], [13.1, 39.9, 4, "39% O 2p, 34% C 2p"], [13.2, 33.8, 2, "45% C 2p, 29% H 1s"], [13.8, 28.4, 12, "56% C 2p, 34% H 1s"], [14.1, 28.0, 8, "55% C 2p, 32% H 1s"], [14.4, 27.3, 10, "51% C 2p, 27% H 1s"], [14.5, 32.0, 2, "46% C 2p, 20% O 2p"], [14.9, 33.3, 2, "38% O 2p, 30% C 2p"], [14.9, 39.1, 2, "55% O 2p"], [16.1, 47.8, 2, "70% O 2p"], [17.6, 41.8, 4, "59% O 2p"], [18.5, 38.1, 2, "54% O 2p"], [22.1, 33.8, 8, "51% C 2s, 37% H 1s"], [22.7, 31.6, 8, "49% C 2s, 33% H 1s"], [29.5, 76.8, 2, "80% O 2s"], [30.2, 70.5, 4, "74% O 2s"], [30.9, 64.4, 2, "68% O 2s"], [278.8, 435.5, 16, "99% C 1s", "DFT's"], [522.4, 793.8, 8, "100% O 1s", "DFT's"]], "BEB_cross_section_Å²": {"12 eV": 0.698, "15 eV": 4.48, "20 eV": 14.6, "30 eV": 29.1, "50 eV": 40.9, "70 eV": 43.5, "100 eV": 42.4, "200 eV": 33.7, "500 eV": 19.8, "1000 eV": 12.0}, "its_peak": {"eV": 74, "Å²": 43.5}, "BEB_rate_coefficient_for_Maxwellian_electrons_m³_per_s": {"kT = 2 eV": 6.7e-16, "kT = 3 eV": 6.6e-15, "kT = 5 eV": 5e-14, "kT = 10 eV": 2.8e-13}, "agreement": "Its first level, at 10.26 eV, is 4% above ωB97M-V's vertical ionisation energy. Its peak is 13% above that on Hartree–Fock's levels, and its rate at kT = 3 eV is 28% above theirs."}, "in_ωB97M-V": {"dipole_moment_D": 0.0, "mean_polarisability_Å³": 28.8}, "atoms_in_ωB97X-D3(BJ)_Å": "C 0.000 0.000 0.000; Si 0.009 -0.682 -1.728; C 1.712 -1.106 -2.330; O -0.630 0.413 -2.775; Si -1.983 1.347 -2.755; C -1.557 3.033 -2.109; C -2.673 1.385 -4.479; O -3.073 0.680 -1.721; Si -4.008 -0.672 -1.773; C -5.696 -0.228 -2.401; C -4.040 -1.408 -0.067; O -3.346 -1.734 -2.838; Si -1.993 -2.669 -2.818; C -2.433 -4.374 -2.233; C -1.265 -2.655 -4.527; O -0.926 -2.036 -1.740; H 0.623 0.906 0.071; H -1.027 0.264 0.299; H 0.387 -0.739 0.718; H 2.362 -0.217 -2.333; H 1.668 -1.499 -3.358; H 2.177 -1.872 -1.690; H -0.794 3.516 -2.739; H -2.446 3.683 -2.084; H -1.159 2.961 -1.084; H -1.937 1.792 -5.190; H -3.580 2.009 -4.529; H -2.938 0.366 -4.804; H -6.346 -1.116 -2.447; H -5.628 0.197 -3.415; H -6.176 0.518 -1.749; H -3.020 -1.681 0.247; H -4.664 -2.315 -0.039; H -4.444 -0.691 0.664; H -3.182 -4.837 -2.895; H -1.545 -5.025 -2.208; H -2.854 -4.334 -1.216; H -0.993 -1.628 -4.815; H -1.985 -3.040 -5.266; H -0.358 -3.278 -4.575", "run_times": ["ωB97X-D3(BJ) relaxations of a neutral species, with its vibrations, and its single points in four functionals and with spin–orbit coupling, and its ions at that structure, its Hartree–Fock orbitals and its dipole in small fields, in PySCF (40 atoms): 3,234 s on 32 vCPUs (AMD EPYC).", "ωB97X-D3(BJ) single points of a neutral and its cation, with the neutral's Hartree–Fock orbitals and G0W0 levels, in PySCF (40 atoms): 1,014 s on 32 vCPUs (Intel Xeon)."]}